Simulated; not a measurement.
{"formula": "ScRh3B", "space_group": "Pm-3m", "property": "orbital make-up of the electronic states", "method": {"name": "r²SCAN, with Löwdin's projections of the states", "program": "our DFT code", "known_error": "In our tests on 61 crystals, our DFT code and VASP agreed within 0.05 eV on a centre and 1 point on a share nine times in ten, but another choice of orbitals often changes a share by 10 to 60% of itself, and typically moves a centre by 0.1 eV, or by 0.3 for an early metal's d and 0.7 for a metal's p."}, "notes": ["Our DFT code projects the states on free atoms' orbitals, made orthogonal by Löwdin's method, and our own script averages over energy, so counts and shares are approximate.", "A shell's centre is the mean energy of the middle 80% of its filled states, over all its element's atoms, and its marks are the means around their 10% and 90% points. Its count includes its share of the bonds, so a formally empty shell has one too.", "Energies are from the Fermi level, and states are counted down to −12 eV, or −17 for Sc 3d and B 2p. A shell may have gaps between its marks, so its centre is a mean and needn't be a level. Weight in a distant band can pull a mark far out, and the centre too.", "Densities of states are of both spins, and are converged to about 5%, except beside narrow peaks and in dips. Those at the Fermi level are averaged over about 0.1 eV, so beside a steep edge they take in its tail.", "The rest of the states lies in shells that aren't named, such as most elements' outer s, or in no orbital, as between the atoms. Most metals' empty p shells aren't projected on, so their neighbours' counts and shares take in part of that weight.", "The d shell of Sc is wide enough to take in part of the neighbours' states, so its weight in the filled states and at the Fermi level can be too high."], "values": {"filled_shells": {"Sc 3d": {"electrons_per_atom": 1.6, "centre_eV": -2.41, "lower_mark_eV": -4.4, "upper_mark_eV": -0.8}, "Rh 4d": {"electrons_per_atom": 8.3, "centre_eV": -2.76, "lower_mark_eV": -5.3, "upper_mark_eV": -0.9}, "B 2p": {"electrons_per_atom": 2.4, "centre_eV": -4.63, "lower_mark_eV": -6.5, "upper_mark_eV": -1.4}}, "states_at_the_fermi_level_per_eV_per_atom": 0.68, "mean_states_per_eV_per_atom_in_ranges_from_the_fermi_level": {"−1.5 to 0 eV": 0.92, "−0.3 to 0 eV": 0.56, "0 to 0.3 eV": 0.6, "0 to 1.5 eV": 0.18}, "shares_at_the_fermi_level_percent": {"Rh 4d": 95, "Sc 3d": 1, "B 2p": 1, "the rest": 3}, "states_at_the_fermi_level_per_eV_per_atom_of_its_element": {"Sc 3d": 0.049, "Rh 4d": 1.07, "B 2p": 0.017}}, "structure": {"cell": {"a": 4.092}, "sites": [["Sc", "1a", 0, 0, 0], ["Rh", "3c", 0, 0.5, 0.5], ["B", "1b", 0.5, 0.5, 0.5]], "relaxed_in": "r²SCAN", "starting_structure": "a measured one from the Crystallography Open Database"}, "ground_state": {"method": "r²SCAN", "program": "our DFT code", "energy_above_hull_meV_per_atom": 0, "magnetic_order": "none"}, "notes_on_the_results": {"notes": ["Within 1.5 eV of the Fermi level the density of states, per eV and atom and averaged over about 0.1 eV, is highest (1.75) at the lower end of that range. Within 1.5 eV of the Fermi level it is lowest (0.015) at +0.55 eV."]}, "run_times": {"this_property": ["Our DFT code, r²SCAN single point with density of states (5 atoms, 9×9×9 k-mesh, 16×16×16 k-mesh for the density of states): 6 s on 4 vCPUs (AMD EPYC)."]}}